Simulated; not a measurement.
{"formula": "La2SbTe", "space_group": "R-3m", "property": "optical response and colour of a metal", "method": {"name": "r²SCAN+rVV10", "program": "dft", "known_error": "In our tests on 21 metals, its reflectance near 633 nm missed the measured one by 4 percentage points in the median, but by 19 to 28 in copper, TiN and AuAl₂, and in an earlier test by 38 in VN."}, "notes": ["The spectrum is that of independent particles, without local fields or spin–orbit coupling. The free electrons' damping isn't calculated, but taken as 0.1 eV. The transitions between bands are smeared by 0.1 eV, and their lifetimes, which would smooth peaks and dips, are left out.", "A reflectance is a flat surface's at normal incidence, and the colour is that of its mirror reflection in daylight. They and ε are means over polarisations. The film is free-standing and has that mean ε, and the sunlight is AM1.5G. The sphere is far smaller than the wavelength, and a value for a range is a mean over photon energy.", "r²SCAN+rVV10 misplaces the f levels of La, so the transitions from or to them are unreliable.", "The lowest plasmon is taken as the first energy at which ε₁ rises through zero with an ε₂ under 2, or under 5 if that zero is sharp. The strongest peak of energy loss can lie far higher."], "structure": {"cell": {"a": 4.596, "c": 22.504}, "sites": [["La", "6c", 0, 0, 0.2528], ["Sb", "3a", 0, 0, 0], ["Te", "3b", 0, 0, 0.5]], "relaxed_in": "r²SCAN+rVV10", "starting_structure": "a calculated one from the Alexandria database"}, "values": {"unscreened_plasma_energy_of_free_electrons_eV": 4.0, "polarisation_of_plasmon_and_onset": "none, as they are those of the mean ε", "lowest_plasmon_eV": 1.23, "interband_onset_eV": null, "width_of_clear_window_above_plasmon_eV": 0.28, "reflectance_percent": {"450 nm": 33, "550 nm": 31, "633 nm": 28, "650 nm": 28}, "permittivity_at_633_nm": {"ε1": 8.5, "ε2": 4.9}, "interband_ε2": {"0.5 eV": 0.75, "0.75 eV": 0.28, "1 eV": 0.16, "1.25 eV": 0.29, "1.5 eV": 0.97, "2 eV": 5.0, "3 eV": 8.3, "5 eV": 9.2}, "colour_CIELAB": {"L*": 62, "a*": -2, "b*": -3, "C*": 3}, "sunlight_absorbed_by_an_opaque_piece_percent": 62, "daylight_through_a_10_nm_film_percent": 50, "width_of_hyperbolic_range_eV": 0.0, "absorption_of_a_small_sphere_in_water_um2_per_um3": {"400 to 700 nm": 10, "700 to 1350 nm": 15}, "mean_interband_ε2_from_800_to_2500_nm": 0.4}, "ground_state": {"method": "r²SCAN+rVV10", "program": "dft", "energy_above_hull_meV_per_atom": 0, "magnetic_order": "none"}, "notes_on_the_results": {"notes": ["With the transitions between bands, the lowest plasmon lies at 1.23 eV, where the mean ε₁ rises through zero and ε₂, with the free electrons' part, is 1.1. By axis, the lowest plasmons are: 1.23 eV across c and 1.24 eV along c.", "Up to 8 eV, the mean ε₂ of the transitions between bands has local peaks of 9.9 at 3.9 eV and 9.4 at 5.4 eV. It is already over 1 at 0.3 eV, the lowest energy that is looked at, so no onset is given. But it falls under 1 higher up. Counting only energies below 5 eV, it stays there longest from 0.41 eV, and that stretch ends at 1.51 eV. It stays under 1 from the plasmon up to 1.51 eV, which is a clear window of 0.28 eV.", "Between 0.5 and 5 eV, a small sphere of it in water absorbs with its most prominent peak at 1.09 eV, where its cross-section for each volume is 83 μm² per μm³ and ε is −3.4 + 1.4i. The sphere's plasmon needs ε₁ near −3.5 and a small ε₂.", "From 5.85 eV to 6.00 eV, ε₁ is negative for one polarisation and positive for another, and that is the widest of several such stretches. But to count as hyperbolic it has to be larger in size than ε₂ in both, and no such range is 0.05 eV wide. Within that stretch it comes nearest at 5.92 eV, where ε is −0.73 + 8.3i across c and 0.38 + 7.3i along c."]}, "run_times": {"this_property": ["r²SCAN+rVV10 single point with independent-particle optics (4 atoms, 500 k-points, 62 empty bands, k·p interpolation between the k-points): 46 min on 4 vCPUs (AMD EPYC)."]}}